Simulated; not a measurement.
{"film": "amorphous InGaZnO₄ (cooled at 3 K/ps)", "defect": "an oxygen vacancy", "method": "Plane-wave PAW DFT in VASP 6.6.1, with the potentials In_d, Ga_d_GW, Zn, O and H, at 450 eV, in a periodic amorphous cell of about 72 metal atoms, made self-consistent at the one k-point (¼, ¼, ¼). Each run begins with a rough one in PBEsol, which in a charged cell gives a BRMIX warning, as it starts from neutral atoms. Every run is a single point at a structure that r²SCAN relaxed in our DFT code, in a cell that a learned potential had quenched. A defect's structure is a minimum from a search about one site. It needn't be the lowest there, nor its charge the stable one. The cell has one defect for about 100 O, and a uniform background cancels any charge. Its O are matched to the perfect film's by the least movement, which also names any vacant site, and a distance from the defect is from the nearest of that site and its H. r²SCAN and LAK are meta-GGAs, and HSE06 is a screened hybrid. A quadrupole coupling, as NMR sees it, is C_Q = eQV_zz/h, where V_zz is the largest principal value in size of the electric field gradient at the nucleus, with the atoms at rest and no spin. η is that tensor's asymmetry, from 0 to 1, and near 1 the sign of C_Q means little. Q is 2.85783 for ²H, −25.58 for ¹⁷O, 772 for ¹¹⁵In, 107 for ⁷¹Ga and 122 for ⁶⁷Zn, in mb (Pyykkö, Mol. Phys. 116, 1328, 2018), the last good to 8%. The cores are frozen, so their polarisation is left out. The atoms described are any H, any hydroxyl's O, the nearest metal to any H on metal and, where electrons are trapped, the nearby metal or pair of metals whose spheres gain most s electrons in r²SCAN. Beside an H, those must also match the metals that hold the electrons in our DFT code. If that leaves no O or no metal, the most changed one is added, which is that within 4 Å whose 1s level the defect moves most, up or down. In, Ga and Zn count as bonded to O within 2.65, 2.35 and 2.5 Å, and to H within 2.45, 2.2 and 2.25, and H to O within 1.3.", "film's_making": "The film is modelled by 8 cubic, periodic and stoichiometric cells of 168 atoms, with no surface and no hydrogen of their own. A learned potential cooled each from a melt, at 3 K/ps from 1,900 to 700 K, at no pressure. r²SCAN relaxed the cells to zero pressure, though a cube keeps a shear stress of about 1 GPa, and aged them: it put a vacancy (neutral, and +2) or a proton at each O, or a hydride beside each metal atom, relaxed, undid that and relaxed again, and kept any form that was over 0.04 eV lower with no O–O or metal–metal bond. A wider search can still find lower ones. A sputtered or ALD film isn't made so, and its structure may differ.", "known_errors": "Against PySCF's r²SCAN with all electrons in 11 small molecules, the gradients at In, Ga and Zn were on average 10 to 12% too small with the usual potentials, and 2 to 4% with semicore ones, which free the next s and p shells. With either they were about 4% too small at O, and 3% too large at H. In four cells of amorphous InGaZnO₄, semicore potentials raised In's by 10%, Ga's by 9% and Zn's by 4%. No value here is corrected for that. In five defects' cells with the usual potentials, a cutoff of 600 eV or four k-points moved an element's in r²SCAN by under 1% on average. No larger cell was tried, and no second code has repeated a film.", "lab_check": "Against seven measured couplings of Zn, Ga and O in crystalline oxides and hydroxides, r²SCAN's median miss was 20%, which misses our bar of 15%, LAK's 20% and HSE06's 18%. r²SCAN's were 20 to 26% too small at three Ga, 43% at the one Zn, and up to 17% too large at three O. With semicore potentials, which we tried afterwards, its median miss was 18%. We found none at In or H, or in a film.", "series": "Quadrupole couplings: oxygen vacancies in amorphous InGaZnO₄ (cooled at 3 K/ps)", "cell": {"name": "cell 7, site 81", "atoms_with_no_defect": "In24 Ga24 Zn24 O96", "side_Å": 12.9, "film's_density_g/cm³": 5.88}, "charge": "0", "metals_about_the_vacant_site_in_the_perfect_film": "InGaZn2", "atoms_within_4_Å_of_the_defect_or_described_below,_by_their_numbers_in_this_cell,_xyz_in_Å": "the vacant site: 0.00 0.00 0.00; Ga 29: -1.09 -0.23 -1.26; Zn 69: -1.24 0.28 1.17; In 21: 1.17 -1.86 1.32; O 160: -0.72 -1.41 2.04; Zn 59: 0.82 2.69 -0.23; O 164: 0.65 -2.72 -0.53; O 139: -0.23 -0.13 -2.93; O 90: -1.01 2.90 0.21; O 116: 2.05 2.08 1.24; O 134: 2.89 -0.84 1.31; O 156: 1.54 2.21 -1.91; O 105: -1.27 1.71 2.61; O 109: -2.71 -1.08 -1.72; O 155: -3.31 0.26 1.13; Ga 26: 1.01 1.18 -3.35; O 77: -2.98 1.58 -1.65; Ga 27: 3.11 0.79 1.97; Zn 58: -2.26 -2.56 1.94", "nuclei": [{"nucleus": "¹⁷O of atom 164", "is": "the most changed O within 4 Å", "neighbours_(and_how_many_O_each_metal_has)": "In at 2.08 Å (5 O), In at 2.10 Å (4 O), In at 2.17 Å (6 O)", "from_the_defect_Å": 2.85, "in_the_perfect_film": "Ga at 1.95 Å (4 O), In at 2.16 Å (5 O), In at 2.25 Å (5 O), In at 2.34 Å (6 O)", "moved_from_there_Å": 0.36, "in_the_perfect_film_in_r²SCAN": {"C_Q_MHz": -2.72, "η": 0.1}, "C_Q_MHz": {"r²SCAN": 3.94, "LAK": 3.7, "HSE06": 4.13}, "η": {"r²SCAN": 0.1, "LAK": 0.07, "HSE06": 0.1}}, {"nucleus": "⁷¹Ga of atom 29", "is": "a metal with a share of the trapped electrons", "neighbours": "O at 1.88 and 1.88 Å; nearest metal Zn at 2.49 Å", "from_the_defect_Å": 1.68, "in_the_perfect_film": "O at 1.85, 1.86, 1.87 and 1.95 Å; nearest metal In at 3.17 Å", "moved_from_there_Å": 0.94, "s_electrons_gained_in_r²SCAN": 0.23, "in_the_perfect_film_in_r²SCAN": {"C_Q_MHz": -13.1, "η": 0.82}, "C_Q_MHz": {"r²SCAN": 48.5, "LAK": 49.2, "HSE06": 49.6}, "η": {"r²SCAN": 0.65, "LAK": 0.68, "HSE06": 0.67}}], "other_atoms_within_4_Å": {"columns": "the atom (and its neighbours), its distance from the defect in Å, C_Q in MHz in the perfect film in r²SCAN, the same here in r²SCAN, LAK and HSE06, and η here in r²SCAN", "rows": ["Zn 69 (3 O, was 4 O) 1.73 -17.4 17.3 17.7 17.9 0.32", "In 21 (4 O, was 5 O) 2.56 -321 -267 -262 -285 0.55", "O 160 (InZn2) 2.58 4.31 5.03 4.74 5.21 0.83", "Zn 59 (4 O) 2.82 -11.7 34.2 34.8 34.6 0.50", "O 139 (InGa2) 2.94 5.92 5.57 5.10 5.80 0.09", "O 90 (GaZn2) 3.08 5.34 4.64 4.43 4.79 0.75", "O 116 (Ga2Zn) 3.17 4.91 4.76 4.34 4.99 0.41", "O 134 (InGa) 3.28 4.90 5.11 4.72 5.31 0.75", "O 156 (Ga2Zn) 3.31 6.03 6.10 5.64 6.30 0.42", "O 105 (GaZn3) 3.37 1.93 -1.96 -1.78 -2.11 0.92", "O 109 (InGa2) 3.39 6.28 5.23 4.90 5.41 0.50", "O 155 (InZn3) 3.50 2.49 2.49 2.33 2.61 0.77", "Ga 26 (4 O) 3.69 -6.0 5.4 5.3 5.7 0.62", "O 77 (In2Ga) 3.75 4.73 -2.98 -2.74 -3.17 0.95", "Ga 27 (4 O) 3.76 27.0 28.0 28.2 29.3 0.70", "Zn 58 (4 O) 3.92 23.2 22.7 23.0 23.1 0.59"]}, "run_times": ["r²SCAN ground state, with core levels and field gradients, in VASP, 2 runs (167 to 168 atoms): 611 to 1,044 s each on 16 vCPUs (AMD EPYC, Intel Xeon).", "LAK ground state, with core levels and field gradients, in VASP (167 atoms): 982 s on 16 vCPUs (AMD EPYC).", "HSE06 ground state, with core levels and field gradients, in VASP (167 atoms): 2,276 s on 16 vCPUs (Intel Xeon)."]}